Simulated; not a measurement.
{"material": "amorphous Al₂Ca₂O₅ on 4H-SiC", "family": "amorphous insulators on GaN and silicon carbide", "design": {"channel": "4H-SiC", "host": "Ca", "guest": "Al", "share": 0.5, "nitrogen": 0}, "what": "one cell of amorphous Al₂Ca₂O₅", "formula": "Al26Ca26O65", "method": "Quenched from the melt with the learned potential PET-MAD, which also gave the vibrations, and relaxed with its cell in r²SCAN (our DFT code). The gap with vibrations is from one snapshot, so its difference from the gap at rest is noisy. A gap is at Γ. It passes over one filled level for every 20 anions, and up to as many empty ones that are spread over fewer than ten atoms. Our DFT code is version 0.2.0, and VASP is version 6.6.1, in our patched build r10. PET-MAD gives forces in two ways, as the gradient of its energy and by a quicker direct prediction, which needn't agree with it. This cell was quenched with the gradient, and the glasses in the method's own check against measurements with the direct forces. The optical permittivity is from r²SCAN in VASP.", "check_against_measurements": {"summary": "Barriers for holes were compared with 18 photoemission values from three groups, mostly of simple oxides on GaN. A change of insulator within one group's values was 0.63 eV off, against 1.03 eV for predicting no change, but among the metal oxides alone it was hardly better than predicting no change. Barriers for electrons failed the same check (1.6 eV off, no better than no change), and oxynitrides, the interface's own dipole and the other properties are unchecked.", "properties": {"barrier for holes": {"bar": "missed, with an error in a change of 0.63 eV, where 0.5 was allowed and predicting no change gives 1.03", "least_change_taken_as_resolved": "0.65 eV"}}, "failed": {"barrier for electrons": "an error in a change of 1.63 eV, against a bar of 0.50 and 1.60 for predicting no change"}}, "known_limit": "Against 12 measured cases on GaN and SiC, ten of this method's conduction edges were within about 0.8 eV, as often high as low. MgO's was about 3 eV too low, and that of an oxide of Al and Ti 1.5 eV too high. So a change in the barrier for electrons between insulators was no better than predicting none.", "caveats": ["By our own rule, a cell is partly crystallised if its cations' strongest Bragg peak is over half a perfect crystal's. Glassy ones have 0.15 to 0.4 of it, and some lie between.", "The hybrid's gaps of these glasses can miss those of real films by about 2 eV either way. Silica's is 9.9 eV against a measured 8.9 (Afanas'ev and Stesmans, 2000), and MgO's barriers on GaN are 2.3 eV for holes and 0.1 for electrons, against a measured 1.2 and 2.8 (Supardan and colleagues, 2019)."], "quench_ps": 14.4, "partly_crystallised": false, "density_g_cm3": 2.836, "optical_permittivity_zz": 2.819, "gap_ev": {"r2scan": 4.028, "hse06": 5.032, "dielectric_dependent_pbe0": 6.735, "dielectric_dependent_pbe0_with_vibrations": 6.429}, "cations": {"Al": {"anions_around": 4.115, "median_bond_angstrom": 1.769}, "Ca": {"anions_around": 5.654, "median_bond_angstrom": 2.369}}, "largest_force_left_ev_angstrom": 0.031, "structure_from_learned_potential": {"lattice_angstrom": [[11.798, 0.0, 0.0], [0.0, 11.798, 0.0], [0.0, 0.0, 11.798]], "sites_fractional": [["O", 0.9992, 0.4147, 0.199], ["Al", 0.2619, 0.5906, 0.3908], ["Ca", 0.874, 0.5418, 0.1247], ["O", 0.5083, 0.4217, 0.967], ["Al", 0.0158, 0.291, 0.1198], ["O", 0.0903, 0.301, 0.5967], ["Ca", 0.2766, 0.2084, 0.278], ["Ca", 0.8276, 0.1062, 0.2802], ["Ca", 0.5628, 0.2982, 0.8164], ["Ca", 0.4015, 0.0652, 0.8598], ["O", 0.3308, 0.8488, 0.1597], ["Al", 0.4448, 0.2933, 0.0306], ["O", 0.1095, 0.2792, 0.3724], ["Ca", 0.5933, 0.8318, 0.5067], ["O", 0.8491, 0.6041, 0.6289], ["O", 0.1723, 0.0593, 0.9579], ["Al", 0.3741, 0.1917, 0.6256], ["Al", 0.073, 0.9799, 0.8768], ["O", 0.9437, 0.9844, 0.9518], ["Ca", 0.61, 0.3251, 0.2636], ["O", 0.3685, 0.8829, 0.4896], ["O", 0.399, 0.8915, 0.8026], ["O", 0.6911, 0.5927, 0.9719], ["O", 0.9258, 0.1778, 0.1471], ["O", 0.9111, 0.4068, 0.7745], ["Ca", 0.6995, 0.499, 0.5527], ["O", 0.3424, 0.6415, 0.8274], ["O", 0.1008, 0.6503, 0.712], ["Ca", 0.0116, 0.4894, 0.6201], ["O", 0.7315, 0.0486, 0.9993], ["O", 0.5265, 0.736, 0.6672], ["Ca", 0.1642, 0.2528, 0.7704], ["O", 0.2761, 0.1017, 0.6966], ["O", 0.1643, 0.8778, 0.6284], ["O", 0.588, 0.7266, 0.3426], ["O", 0.907, 0.1627, 0.4533], ["Ca", 0.8761, 0.9525, 0.5102], ["Al", 0.6145, 0.4913, 0.0533], ["Ca", 0.3454, 0.5076, 0.1638], ["O", 0.5559, 0.765, 0.9021], ["Ca", 0.8038, 0.044, 0.7984], ["Ca", 0.711, 0.8197, 0.2348], ["Al", 0.5983, 0.0748, 0.0676], ["Al", 0.069, 0.4222, 0.3296], ["O", 0.1052, 0.0682, 0.5146], ["Al", 0.2101, 0.76, 0.1792], ["Al", 0.786, 0.3419, 0.7312], ["Ca", 0.167, 0.8981, 0.4261], ["O", 0.138, 0.4341, 0.8351], ["O", 0.2588, 0.5575, 0.5338], ["O", 0.1502, 0.2295, 0.1257], ["O", 0.67, 0.4457, 0.745], ["Al", 0.9612, 0.8249, 0.2426], ["O", 0.4984, 0.9662, 0.0674], ["O", 0.7688, 0.7913, 0.5347], ["Al", 0.6133, 0.062, 0.3547], ["Al", 0.8206, 0.7486, 0.6654], ["O", 0.2814, 0.0176, 0.319], ["O", 0.4022, 0.5929, 0.3368], ["O", 0.3276, 0.2511, 0.9394], ["O", 0.748, 0.2309, 0.8196], ["Al", 0.777, 0.2043, 0.5125], ["Al", 0.1538, 0.0267, 0.648], ["O", 0.3372, 0.11, 0.1205], ["Al", 0.3938, 0.0216, 0.4303], ["Al", 0.6016, 0.0636, 0.6335], ["O", 0.7598, 0.7437, 0.8025], ["O", 0.5428, 0.5584, 0.1641], ["O", 0.4227, 0.3269, 0.1737], ["O", 0.747, 0.0949, 0.6112], ["Ca", 0.906, 0.6741, 0.4335], ["O", 0.9832, 0.8504, 0.3873], ["Ca", 0.2621, 0.5139, 0.7193], ["O", 0.885, 0.9422, 0.1806], ["Al", 0.0037, 0.4267, 0.8921], ["Al", 0.0481, 0.2043, 0.4885], ["O", 0.7872, 0.332, 0.5836], ["Ca", 0.8176, 0.5645, 0.825], ["Ca", 0.1387, 0.6443, 0.9117], ["O", 0.9349, 0.8435, 0.6767], ["O", 0.5435, 0.0305, 0.5], ["Al", 0.5367, 0.8416, 0.7734], ["O", 0.1109, 0.8378, 0.8547], ["Al", 0.0711, 0.7953, 0.7146], ["Al", 0.2419, 0.1695, 0.0282], ["O", 0.9729, 0.3151, 0.9802], ["Al", 0.6955, 0.7397, 0.9377], ["O", 0.7588, 0.818, 0.0409], ["Al", 0.8315, 0.9457, 0.0397], ["O", 0.2419, 0.6562, 0.0788], ["O", 0.9628, 0.5567, 0.9532], ["O", 0.6783, 0.1973, 0.4012], ["O", 0.5462, 0.1911, 0.9849], ["Ca", 0.7915, 0.2427, 0.0125], ["O", 0.2132, 0.4695, 0.3157], ["O", 0.7172, 0.3983, 0.1085], ["Ca", 0.0574, 0.0338, 0.1228], ["O", 0.0871, 0.8406, 0.1663], ["O", 0.5041, 0.1589, 0.6962], ["O", 0.054, 0.0622, 0.754], ["O", 0.6236, 0.956, 0.7347], ["Ca", 0.2499, 0.3639, 0.4978], ["O", 0.2173, 0.721, 0.3275], ["O", 0.8745, 0.7032, 0.2411], ["Al", 0.5503, 0.5854, 0.3121], ["O", 0.3621, 0.1708, 0.4767], ["O", 0.625, 0.4802, 0.3822], ["Al", 0.3904, 0.9865, 0.1802], ["O", 0.9998, 0.5075, 0.4285], ["Ca", 0.3288, 0.7758, 0.6597], ["O", 0.4863, 0.9896, 0.3037], ["Ca", 0.5236, 0.5918, 0.812], ["O", 0.6397, 0.1249, 0.2041], ["Ca", 0.3775, 0.7866, 0.9709], ["Ca", 0.4076, 0.7903, 0.3276], ["O", 0.3361, 0.3302, 0.6663], ["O", 0.7243, 0.9628, 0.3656]]}, "structure_after_r2scan": {"lattice_angstrom": [[11.912, -0.06, -0.151], [-0.06, 11.632, -0.094], [-0.151, -0.094, 11.765]], "sites_fractional": [["O", 0.001, 0.4144, 0.2016], ["Al", 0.2701, 0.5927, 0.3896], ["Ca", 0.8743, 0.5393, 0.1268], ["O", 0.5052, 0.4194, 0.9668], ["Al", 0.0171, 0.2886, 0.1217], ["O", 0.0943, 0.3037, 0.6014], ["Ca", 0.2795, 0.2153, 0.2804], ["Ca", 0.8274, 0.1076, 0.2809], ["Ca", 0.5622, 0.2992, 0.8193], ["Ca", 0.4023, 0.0649, 0.8575], ["O", 0.3268, 0.8512, 0.1544], ["Al", 0.4418, 0.2893, 0.031], ["O", 0.1107, 0.278, 0.3761], ["Ca", 0.5971, 0.8354, 0.5084], ["O", 0.8436, 0.6027, 0.6309], ["O", 0.1701, 0.049, 0.9689], ["Al", 0.3738, 0.1943, 0.6276], ["Al", 0.0694, 0.9759, 0.8802], ["O", 0.9404, 0.9814, 0.9515], ["Ca", 0.6119, 0.327, 0.2614], ["O", 0.3699, 0.8868, 0.4868], ["O", 0.4006, 0.8908, 0.7934], ["O", 0.6857, 0.5913, 0.9645], ["O", 0.9271, 0.1748, 0.149], ["O", 0.9063, 0.4049, 0.7792], ["Ca", 0.6891, 0.5028, 0.5568], ["O", 0.3414, 0.6419, 0.8262], ["O", 0.0955, 0.6428, 0.7084], ["Ca", 0.9967, 0.4792, 0.6217], ["O", 0.7289, 0.0449, 0.9984], ["O", 0.5276, 0.7296, 0.662], ["Ca", 0.1706, 0.2544, 0.7763], ["O", 0.2779, 0.1031, 0.6974], ["O", 0.1666, 0.873, 0.6288], ["O", 0.5875, 0.7317, 0.3429], ["O", 0.9086, 0.1644, 0.457], ["Ca", 0.8804, 0.9537, 0.5106], ["Al", 0.6138, 0.492, 0.051], ["Ca", 0.3475, 0.5091, 0.1588], ["O", 0.5558, 0.7669, 0.8971], ["Ca", 0.7986, 0.0398, 0.7992], ["Ca", 0.7136, 0.8168, 0.2375], ["Al", 0.5964, 0.0712, 0.0637], ["Al", 0.0726, 0.4222, 0.3327], ["O", 0.1046, 0.0664, 0.5181], ["Al", 0.2094, 0.7592, 0.177], ["Al", 0.781, 0.3401, 0.7324], ["Ca", 0.1702, 0.8992, 0.4245], ["O", 0.1346, 0.4351, 0.8432], ["O", 0.2753, 0.5696, 0.5351], ["O", 0.1508, 0.2284, 0.128], ["O", 0.6673, 0.4442, 0.7453], ["Al", 0.961, 0.8211, 0.2445], ["O", 0.4914, 0.9653, 0.0598], ["O", 0.7707, 0.7923, 0.5341], ["Al", 0.6144, 0.0636, 0.3516], ["Al", 0.8209, 0.7501, 0.6664], ["O", 0.2803, 0.0211, 0.3157], ["O", 0.4051, 0.5942, 0.3305], ["O", 0.321, 0.2479, 0.9392], ["O", 0.7435, 0.2287, 0.8209], ["Al", 0.7798, 0.2075, 0.5124], ["Al", 0.1556, 0.0239, 0.6515], ["O", 0.3439, 0.1193, 0.1223], ["Al", 0.3948, 0.0263, 0.4272], ["Al", 0.6021, 0.0687, 0.6304], ["O", 0.7626, 0.7502, 0.8039], ["O", 0.5461, 0.5645, 0.1602], ["O", 0.427, 0.3314, 0.1734], ["O", 0.7466, 0.0996, 0.6112], ["Ca", 0.9084, 0.6721, 0.4378], ["O", 0.9858, 0.8491, 0.3896], ["Ca", 0.2522, 0.5165, 0.7203], ["O", 0.8867, 0.9406, 0.1833], ["Al", 0.0011, 0.4246, 0.8962], ["Al", 0.0508, 0.2044, 0.4917], ["O", 0.7898, 0.3383, 0.584], ["Ca", 0.8168, 0.5663, 0.8266], ["Ca", 0.1339, 0.6421, 0.9138], ["O", 0.9386, 0.8423, 0.6755], ["O", 0.5447, 0.0372, 0.4947], ["Al", 0.5357, 0.8401, 0.7671], ["O", 0.1086, 0.8332, 0.8554], ["Al", 0.0731, 0.7907, 0.7127], ["Al", 0.2403, 0.1662, 0.0312], ["O", 0.9712, 0.3118, 0.9826], ["Al", 0.6934, 0.7407, 0.9352], ["O", 0.7571, 0.8154, 0.0446], ["Al", 0.8315, 0.9443, 0.0413], ["O", 0.2397, 0.6522, 0.0777], ["O", 0.9609, 0.5565, 0.9575], ["O", 0.6818, 0.2011, 0.3989], ["O", 0.5418, 0.1875, 0.9814], ["Ca", 0.7919, 0.2404, 0.0137], ["O", 0.2171, 0.4663, 0.3198], ["O", 0.7172, 0.3994, 0.1061], ["Ca", 0.0589, 0.0306, 0.1303], ["O", 0.0842, 0.8351, 0.1682], ["O", 0.5039, 0.1595, 0.6958], ["O", 0.061, 0.0613, 0.7585], ["O", 0.623, 0.9537, 0.7242], ["Ca", 0.2509, 0.3687, 0.5027], ["O", 0.2223, 0.7221, 0.3254], ["O", 0.8728, 0.6988, 0.2451], ["Al", 0.5514, 0.5886, 0.3095], ["O", 0.3612, 0.1759, 0.4779], ["O", 0.6245, 0.483, 0.3806], ["Al", 0.3897, 0.9897, 0.1752], ["O", 0.0064, 0.5076, 0.4325], ["Ca", 0.3312, 0.7684, 0.6461], ["O", 0.4847, 0.9935, 0.2997], ["Ca", 0.5189, 0.5884, 0.8106], ["O", 0.6403, 0.1228, 0.2009], ["Ca", 0.3773, 0.7898, 0.964], ["Ca", 0.4092, 0.7944, 0.3229], ["O", 0.3381, 0.3342, 0.6721], ["O", 0.7249, 0.9646, 0.3657]]}, "run_times": ["r²SCAN and HSE06 on the channel's crystal in our DFT code (8 atoms): 8 s on 16 vCPUs (Intel Xeon).", "melt and quench of the insulator on the channel with PET-MAD, 10 runs (288 atoms): 717 to 1,830 s each on 16 vCPUs (AMD EPYC, Intel Xeon).", "r²SCAN relaxation of the stack in our DFT code, 10 runs (384 atoms): 203 to 526 s each on 16 vCPUs (AMD EPYC, Intel Xeon).", "melt, quench and vibrations of the glass with PET-MAD, on its energy's gradient, 6 runs (117 atoms): 3,481 to 6,362 s each on 4 vCPUs (AMD EPYC).", "r²SCAN relaxation of the glass in our DFT code, 6 runs (117 atoms): 161 to 256 s each on 16 vCPUs (AMD EPYC, Intel Xeon).", "levels of the glass in our DFT code, once with HSE06 and twice with dielectric-dependent PBE0, 6 runs (117 atoms): 196 to 390 s each on 16 vCPUs (AMD EPYC, Intel Xeon)."]}